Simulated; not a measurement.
{"formula": "CdCr2Se3S", "space_group": "Imm2", "property": "refractive index and optical absorption", "method": {"name": "r²SCAN by independent particles, moved to HSE06's gap, without excitons, local fields, phonons or spin–orbit coupling", "program": "dft", "known_error": "We have no test on magnets, and in our tests on 54 other crystals with direct gaps over 1.2 eV, it missed the refractive index measured below the gap by 3% on average."}, "notes": ["In a magnet one shift for all transitions is crude, and those within an ion's own shell, which colour many such crystals, are missing.", "HSE06 can open a false gap in a magnetic chalcogenide, pnictide or intermetallic compound of V, Cr, Fe, Co or Ni that is really a metal, or make a real gap far too wide: in one of our tests three times the measured one.", "The onsets share the error of HSE06's gap. In our tests on 44 magnetic insulators of 3d metals, HSE06 missed the measured gap, mostly an edge of absorption, by 0.7 eV on average, and was usually too wide.", "The remaining notes are on the crystal's structure and ground state.", "r²SCAN can choose the wrong magnetic order, or give one to a crystal that really has none."], "caution": "Some of these results are doubtful; see the notes after them.", "values": {"refractive_index_at_long_wavelengths": 2.93, "electronic_permittivity": 8.56, "refractive_index_at_589_nm": 3.65, "refractive_index_at_589_nm_by_polarisation": {"along a": 3.62, "along b": 3.65, "along c": 3.68}, "birefringence_at_long_wavelengths": 0.008, "birefringence_at_589_nm": 0.063, "abbe_number": null, "onset_of_direct_absorption_at_1_per_μm_eV": 1.91, "onset_above_band_gap_eV": 0.58, "onset_of_direct_absorption_at_10_per_μm_eV": 2.29, "direct_absorption_at_589_nm_per_μm": 3.3, "efficiency_of_an_ideal_solar_cell_0.5_μm_thick_by_direct_absorption_percent": 16.7}, "structure": {"cell": {"a": 7.564, "b": 7.534, "c": 10.679}, "sites": [["Cd", "2a", 0, 0, 0], ["Cd", "2b", 0, 0.5, 0.2262], ["Cr", "4c", 0.2515, 0, 0.3526], ["Cr", "4d", 0, 0.2572, 0.6069], ["Se", "4c", 0.2183, 0, 0.5894], ["Se", "4d", 0, 0.2232, 0.3686], ["Se", "4d", 0, 0.2738, 0.8451], ["S", "4c", 0.2853, 0, 0.1248]], "relaxed_in": "r²SCAN", "starting_structure": "a calculated one from the Materials Project"}, "ground_state": {"method": "r²SCAN", "program": "dft", "energy_above_hull_meV_per_atom": 8, "magnetic_order": "ferromagnetic"}, "notes_on_the_results": {"notes": ["Every transition is moved up by 0.59 eV, which makes the least direct gap 1.70 eV, as in HSE06. The band gap in HSE06 is 1.33 eV, and without phonons nothing is absorbed between the two.", "The transition across r²SCAN's least direct gap, at Γ, is weak: its Kane energy 2|p|²/m is 0.51 eV, as a mean over polarisations (1.5 along a, 0.00 along b and 0.00 along c). The first transition at that point whose mean Kane energy is 1 eV or more lies 0.04 eV higher.", "The polarisations' onsets lie close together: their spread, from where one reaches 1 per μm to where all do, is 0.03 eV.", "Up to 9 eV, the mean ε₂, smoothed by 0.1 eV, has peaks of 9.1 at 3.3 eV, 9.6 at 3.9 eV and 9.9 at 4.7 eV.", "Light of 589 nm lies above the direct gap, so the index there is the real part of a complex one, which we haven't tested and which can change fast with the wavelength. The mean index rises by 0.4665 from 656 to 486 nm, for an Abbe number of 5.7, which doesn't count, since the crystal absorbs at or near those wavelengths.", "Sunlight (AM1.5G) offers 35.3 mA/cm² above the band gap of 1.33 eV, of which a film 500 nm thick on a mirror, with no reflection at its front, absorbs 17.9 by direct transitions. With only the radiative loss of a perfect absorber with that gap, a film's efficiency would be 16.7%. With so indirect a gap a real film also absorbs with a phonon's help, as silicon does, and could be far more efficient.", "The remaining notes are on the crystal's structure and ground state.", "Without a U, the gap in r²SCAN of a compound with moments on an open d shell can be several times too narrow."]}, "run_times": {"this_property": ["HSE06 single point with band energies, 2 runs (14 atoms, 3×3×3 k-mesh, bands at 8 k-points, spin-polarised): 1.7 to 2.0 min each on 16 vCPUs (Intel Xeon).", "PBEsol+U single point, 6 runs (14 atoms, 2×2×2 k-mesh, spin-polarised): 13 to 16 s each on 4 vCPUs (Intel Xeon), summing to 88 s.", "PBEsol+U search for the lowest filling of the orbitals (14 atoms, 2×2×2 k-mesh, spin-polarised, light settings): 19 s on 4 vCPUs (Intel Xeon).", "r²SCAN single point with independent-particle optics (14 atoms, 128 k-points, 186 bands, k·p interpolation between the k-points, spin-polarised): 1.8 min on 16 vCPUs (Intel Xeon).", "r²SCAN single point with independent-particle optics (14 atoms, 128 k-points, 1 k-point for the optics, 41 empty bands, spin-polarised): 87 s on 16 vCPUs (Intel Xeon).", "Together these used 1.9 vCPU-hours."]}}